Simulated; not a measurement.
{"formula": "SrZnOTe", "space_group": "P6_3mc", "property": "electronic permittivity and Born charges", "method": {"name": "HSE06 perturbation theory, with the ions held, on the structure from r²SCAN", "program": "dft", "known_error": "In our tests of HSE06 on 19 crystals without moments, the electronic permittivity was typically 2% from the measured one, and at worst 35% too low."}, "notes": ["The indices and the reflectance, at normal incidence, hold well below the gap and above the vibrations, and the polarisability is by Clausius and Mossotti's relation. A single permittivity is a mean over directions, and the single index and the reflectance follow from the mean electronic permittivity. The principal indices are listed lowest first, and the birefringence is their spread.", "Tensors have x along a and y in the plane of a and b, and a Born tensor is that of the atom at its site's listed position, with a row for each direction of the field.", "The structure's stability wasn't tested in HSE06.", "The values leave out spin–orbit coupling.", "The remaining notes are on the crystal's structure and ground state.", "The gap of an oxide of Zn, Cd, In or tetravalent Sn in r²SCAN is often half the real one.", "With spin–orbit coupling a gap in r²SCAN is usually too narrow, so it needn't be nearer the real one than the gap without."], "structure": {"cell": {"a": 4.185, "c": 12.374}, "sites": [["Sr", "2b", "1/3", "2/3", 0], ["Zn", "2a", 0, 0, 0.1993], ["O", "2a", 0, 0, 0.0463], ["Te", "2b", "1/3", "2/3", 0.2878]], "relaxed_in": "r²SCAN", "starting_structure": "a calculated one, made by putting other elements into a structure from the Materials Project or the Crystallography Open Database and relaxing it with the learned potential PET-OMat"}, "values": {"electronic_permittivity": 5.22, "refractive_index": 2.28, "principal_refractive_indices": [2.088, 2.376, 2.376], "birefringence": 0.288, "reflectance_below_the_gap": 0.153, "electronic_polarisability_Å3_per_formula_unit": 13.1, "electronic_permittivity_tensor": [[5.65, 0, 0], [0, 5.65, 0], [0, 0, 4.36]], "born_charges_e": [{"site": "Sr", "mean": 2.55, "tensor": [[2.42, 0, 0], [0, 2.42, 0], [0, 0, 2.81]]}, {"site": "Zn", "mean": 2.0, "tensor": [[2.19, 0, 0], [0, 2.19, 0], [0, 0, 1.61]]}, {"site": "O", "mean": -2.48, "tensor": [[-2.26, 0, 0], [0, -2.26, 0], [0, 0, -2.93]]}, {"site": "Te", "mean": -2.06, "tensor": [[-2.34, 0, 0], [0, -2.34, 0], [0, 0, -1.49]]}]}, "ground_state": {"method": "r²SCAN", "program": "dft", "energy_above_hull_meV_per_atom": 12, "magnetic_order": "none"}, "run_times": {"this_property": ["HSE06 single point (8 atoms, 50 k-points): 7 s on 16 vCPUs (AMD EPYC).", "HSE06 DFPT permittivity and Born charges with their ground state (8 atoms, 50 k-points, 400-point k-mesh for the field's response in a reduced basis, 576-point k-mesh for the sum of the electric susceptibility, 9-point k-mesh for the exact exchange in that response): 10 min on 32 vCPUs (Intel Xeon).", "Together these used 5.5 vCPU-hours."]}}